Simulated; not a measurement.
{"formula": "La2Au3InGe4", "space_group": "P-4m2", "property": "optical response and colour of a metal", "method": {"name": "r²SCAN", "program": "dft", "known_error": "In our tests on 21 metals, its reflectance near 633 nm missed the measured one by 4 percentage points in the median, but by 19 to 28 in copper, TiN and AuAl₂, and in an earlier test by 38 in VN."}, "notes": ["The spectrum is that of independent particles, without local fields or spin–orbit coupling. The free electrons' damping isn't calculated, but taken as 0.1 eV. The transitions between bands are smeared by 0.1 eV, and their lifetimes, which would smooth peaks and dips, are left out.", "A reflectance is a flat surface's at normal incidence, and the colour is that of its mirror reflection in daylight. They and ε are means over polarisations. The film is free-standing and has that mean ε, and the sunlight is AM1.5G. The sphere is far smaller than the wavelength, and a value for a range is a mean over photon energy.", "r²SCAN puts the filled d bands of Au too high, so any transitions from them begin too low, in a true metal by some tenths of an eV. r²SCAN misplaces the f levels of La, so the transitions from or to them are unreliable.", "The lowest plasmon is taken as the first energy at which ε₁ rises through zero with an ε₂ under 2, or under 5 if that zero is sharp. The strongest peak of energy loss can lie far higher. Over 8 eV ε₁ often grazes zero, so the plasmon can be many eV wide, and another zero could have counted. Its energy hasn't been tested against measurement."], "values": {"unscreened_plasma_energy_of_free_electrons_eV": 3.18, "least_unscreened_plasma_energy_over_polarisations_eV": 2.16, "polarisation_of_plasmon_and_onset": "across c", "lowest_plasmon_eV": 12.77, "interband_onset_eV": null, "reflectance_percent": {"450 nm": 56, "550 nm": 56, "633 nm": 56, "650 nm": 56}, "permittivity_at_633_nm": {"ε1": -0.25, "ε2": 22}, "interband_ε2": {"0.5 eV": 73, "0.75 eV": 50, "1 eV": 35, "1.25 eV": 25, "1.5 eV": 25, "2 eV": 22, "3 eV": 15, "5 eV": 6.4}, "plasmonic_quality_−ε1/ε2_at_633_nm": 0.01, "colour_CIELAB": {"L*": 80, "a*": 0, "b*": 0, "C*": 0}, "sunlight_absorbed_by_an_opaque_piece_percent": 39, "daylight_through_a_10_nm_film_percent": 20, "width_of_hyperbolic_range_eV": 0.0, "absorption_of_a_small_sphere_in_water_um2_per_um3": {"400 to 700 nm": 14, "700 to 1350 nm": 5.1}, "mean_interband_ε2_from_800_to_2500_nm": 39}, "structure": {"cell": {"a": 4.541, "c": 10.577}, "sites": [["La", "2g", 0, 0.5, 0.2614], ["Au", "1a", 0, 0, 0], ["Au", "2g", 0, 0.5, 0.6213], ["In", "1b", 0.5, 0.5, 0], ["Ge", "1c", 0.5, 0.5, 0.5], ["Ge", "1d", 0, 0, 0.5], ["Ge", "2g", 0, 0.5, 0.857]], "relaxed_in": "r²SCAN", "starting_structure": "a calculated one from the Alexandria database"}, "ground_state": {"method": "r²SCAN", "program": "dft", "energy_above_hull_meV_per_atom": 71, "magnetic_order": "none"}, "notes_on_the_results": {"notes": ["The free electrons' plasma energy is 3.18 eV (3.6 across c and 2.2 along c). The plasmon is given for light polarised across c, where the crystal conducts best. With the transitions between bands, the lowest plasmon lies at 12.77 eV, where that polarisation's ε₁ rises through zero and ε₂, with the free electrons' part, is 0.92.", "For light polarised across c, the ε₂ of the transitions between bands is already over 1 at 0.3 eV, the lowest energy that is looked at, so no onset is given. A clear window, in which it stays under 1 just above the plasmon, is looked for only where the plasmon lies under 5 eV.", "The absorption of a small sphere of it in water has no strong, clear peak between 0.5 and 5 eV, but rises to 79 μm² per μm³ by 5 eV. The sphere's plasmon needs ε₁ near −3.5 and a small ε₂.", "From 0.58 eV to 2.42 eV, ε₁ is negative for one polarisation and positive for another. But to count as hyperbolic it has to be larger in size than ε₂ in both, and no such range is 0.05 eV wide. Within that stretch it comes nearest at 0.80 eV, where ε is −38 + 52i across c and 15 + 39i along c."]}, "run_times": {"this_property": ["r²SCAN single point with independent-particle optics (10 atoms, 256 k-points, 128-point k-mesh for the optics, 161 bands, k·p interpolation between the k-points): 2.2 min on 4 vCPUs (AMD EPYC)."]}}